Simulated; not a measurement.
{"material": "amorphous SrTiO₃", "defect": "interstitial O", "method": "These results are calculated by density functional theory, in the hybrid HSE06 unless a key names another functional. The film is modelled by 6 periodic cells, with no surface, which were chosen from 8 for a low energy and a wide gap. First the learned potential PET-MAD-S 1.6 quenched them from the melt at about 60 K/ps, with springs to keep hot anions from pairing. r²SCAN then aged each by keeping whichever of over 100 local disturbances lowered it, and r²SCAN+rVV10 relaxed it to zero stress. Plain r²SCAN then relaxed its atoms once more. Each site is a random hollow of a cell. The film only relaxes about the defect, and isn't melted or annealed with it. The search can move the defect by a bond or more, and to another place at each charge. Our plane-wave PAW DFT code relaxed each charge at fixed volume and spin, first in r²SCAN (500 eV) from distorted starts and from the neighbouring charges' structures, and then in HSE06 (450 eV) from the best of those, at Γ. Spin–orbit coupling and zero-point motion are left out. Charged cells have Kumagai and Oba's correction, and vertical levels that of Gake et al., both in our own code, with the film's dielectric constants from perturbation theory in r²SCAN, at Γ in one to three of its cells.", "known_error": "In our tests, mostly on vacancies, H and main-group guests in oxides and nitrides, a site's thermodynamic level in HSE06 moved by 0.05 eV in VASP at the same structures (root mean square), by 0.2 in a cell four times as large, and by 0.2 with 60% more starts, which moved a mean of six sites by 0.1. Most hardly moved, and a few by 1 eV or more. Those starts moved HSE06's vertical levels by 0.4 eV, and formation energies in both HSE06 and r²SCAN by 0.2, apart from two sites in Si₃N₄. Where we compared them, HSE06's gaps of such cells lay from about 1.5 eV under measured ones (SiO₂ and AlN) to about 1 over (Nb₂O₅), so whether a level near an edge is in a real film's gap isn't settled.", "check_against_measurements": "In HSE06, eleven vertical levels in amorphous oxides were 0.9 eV from measured absorption, photoemission and detrapping energies (root mean square), which misses our bar of 0.6, though an absorption also has the attraction that these leave out. The error in a change was 1.2 eV, against 2.1 for predicting none. HSE06's thermodynamic levels in two silicate glasses failed against redox potentials in melts: under 80% of pairs were in order, and changes were worse than predicting none. A melt compensates each charge and these cells don't, and the errors follow the defect's charge, by about 1 eV for each unit.", "definitions": "A level is the Fermi level at which two relaxed charges are equal in energy, whatever barrier lies between them. A vertical level keeps the atoms of its first charge, and has no attraction between electron and hole. Each method's edges are its own highest filled and lowest empty levels of the same cell with nothing added. They can be tail states, and they and the film's own traps can lie on the miscoordinated atoms that a fast quench leaves. U is the level at which a charge gains an electron less that at which it loses one. It is given only at sites where every carrier is on or beside the defect, so its mean needn't be the difference of the mean levels. A carrier counts as spread if under about half of it lies in a sphere of 15 atoms' volume. So small a cell can't hold a shallow, hydrogen-like state. A state with no unpaired electron is spin-restricted. Each method has its own state of each charge, which is the lowest that it found, except that one with a spread carrier has to be 0.7 eV lower to count, and one with a carrier trapped elsewhere 0.5 eV. Charges that weren't tried can be lower, as the film itself can trap further carriers. A bond is any contact within 0.45 Å of the covalent radii's sum that no third atom bridges at over 80°. Formation energies have the Fermi level at the method's own valence edge, and exchange atoms with O₂ molecules. They leave out what the glass itself gained, where undoing the defect shows a gain. An atom's spin or share is that in its Voronoi cell.", "charges_tried": ["+1", "0", "−1", "−2"], "site": "3 of 6", "place_angstrom": [4.33, 0.39, 11.51], "the_host_cells_atoms_by_number_of_bonds_in_r2scan": {"O": {"3": 5, "4": 50, "5": 7, "6": 1}, "Sr": {"6": 7, "7": 8, "8": 5, "9": 1}, "Ti": {"4": 3, "5": 11, "6": 7}}, "structure_before_relaxing_made_from_the_r2scan_host": {"lattice_angstrom": [[11.276, 0.061, 0.362], [0.058, 11.04, -0.125], [0.376, -0.13, 12.025]], "positions_angstrom": {"O1": [2.14, 9.88, 2.9], "O2": [3.63, 4.56, 11.23], "O3": [3.22, 4.97, 8.41], "O4": [2.1, 11.0, 0.43], "O5": [11.29, 9.67, 11.74], "O6": [5.73, 1.64, 10.66], "O7": [7.1, 1.14, 0.83], "O8": [6.98, 6.11, 3.68], "O9": [2.59, 9.4, 5.46], "O10": [4.28, 10.55, 9.58], "O11": [4.63, 5.08, 3.17], "O12": [5.54, 3.71, 0.81], "O13": [1.53, 6.75, 10.02], "O14": [5.35, 9.68, 12.7], "O15": [8.97, 7.04, 8.96], "O16": [0.37, 9.31, 8.55], "O17": [8.07, 4.92, 1.52], "O18": [10.39, 0.98, 8.86], "O19": [9.94, 7.05, 2.75], "O20": [-0.15, 11.78, 5.2], "O21": [0.63, 2.52, 0.6], "O22": [6.67, 8.73, 8.62], "O23": [0.37, 2.01, 3.26], "O24": [2.42, 8.28, 0.55], "O25": [10.29, 5.78, 11.93], "O26": [4.2, 2.72, 5.02], "O27": [6.93, 2.51, 6.36], "O28": [7.71, 4.92, 7.4], "O29": [10.54, 0.25, 1.98], "O30": [6.43, 3.23, 3.22], "O31": [10.13, 1.13, 11.49], "O32": [0.64, 5.27, 1.4], "O33": [10.93, 3.56, 9.68], "O34": [10.04, 6.41, 5.45], "O35": [6.11, 11.62, 7.82], "O36": [1.06, 6.45, 7.1], "O37": [7.2, 9.19, 2.48], "O38": [3.29, 2.39, 9.82], "O39": [5.06, 2.98, 8.04], "O40": [6.09, 7.84, 5.69], "O41": [0.86, 4.46, 4.18], "O42": [3.58, 0.94, 7.33], "O43": [8.44, 3.21, 11.34], "O44": [5.76, 6.49, 1.13], "O45": [10.09, 4.33, 3.09], "O46": [8.73, 1.11, 3.95], "O47": [5.36, 5.22, 5.94], "O48": [4.18, 8.35, 2.67], "O49": [6.08, 4.64, 9.6], "O50": [1.18, 0.4, 10.26], "O51": [10.3, 9.67, 4.11], "O52": [8.26, 2.51, 8.84], "O53": [4.23, 1.44, 2.59], "O54": [9.02, 9.31, 6.89], "O55": [5.28, 0.24, 5.3], "O56": [1.52, 2.73, 6.12], "O57": [1.11, 7.37, 3.73], "O58": [2.7, 3.57, 2.29], "O59": [9.91, 3.28, 6.23], "O60": [3.58, 7.83, 8.31], "O61": [3.52, 6.88, 4.87], "O62": [9.04, 9.82, 9.95], "O63": [7.53, 8.25, 11.92], "Sr64": [7.97, 4.18, 5.0], "Sr65": [3.69, 2.02, 12.33], "Sr66": [10.15, 5.21, 7.72], "Sr67": [8.67, 10.24, 0.58], "Sr68": [9.08, 2.47, 1.73], "Sr69": [6.44, 10.2, 10.55], "Sr70": [2.88, 4.71, 5.82], "Sr71": [5.87, 6.55, 7.92], "Sr72": [1.45, 1.84, 8.29], "Sr73": [8.78, 0.91, 6.92], "Sr74": [6.44, 11.49, 3.05], "Sr75": [0.22, 8.78, 1.76], "Sr76": [10.63, 7.65, 10.56], "Sr77": [1.16, 4.5, 11.0], "Sr78": [7.72, 5.71, 11.25], "Sr79": [2.66, 0.68, 4.68], "Sr80": [0.17, 8.72, 6.07], "Sr81": [8.3, 8.18, 4.55], "Sr82": [3.26, 5.99, 1.32], "Sr83": [2.47, 9.2, 10.27], "Sr84": [4.75, 9.56, 6.96], "Ti85": [6.33, 5.07, 2.27], "Ti86": [11.11, 6.03, 4.12], "Ti87": [11.38, 2.72, 5.44], "Ti88": [0.38, 0.63, 0.08], "Ti89": [5.36, 6.47, 4.74], "Ti90": [2.29, 6.6, 8.41], "Ti91": [4.55, 3.09, 3.28], "Ti92": [6.87, 2.4, 11.86], "Ti93": [0.91, 3.57, 2.28], "Ti94": [6.06, 8.39, 1.34], "Ti95": [9.81, 5.61, 1.68], "Ti96": [2.75, 8.32, 4.05], "Ti97": [10.36, 0.39, 3.93], "Ti98": [4.26, 4.02, 9.63], "Ti99": [9.67, 2.36, 10.08], "Ti100": [4.56, 1.1, 8.98], "Ti101": [6.92, 3.5, 8.09], "Ti102": [8.45, 8.73, 8.5], "Ti103": [3.23, 9.59, 1.41], "Ti104": [5.26, 1.64, 6.4], "Ti105": [10.87, 10.64, 9.9], "O106": [4.33, 0.39, 11.51]}}, "gap_in_hse06_ev": 4.63, "gap_in_r2scan_ev": 3.29, "levels": [{"charges": "+1/0", "above_valence_edge_in_hse06_ev": 1.0, "below_conduction_edge_in_hse06_ev": 3.63, "above_valence_edge_in_r2scan_ev": 0.2}, {"charges": "0/−1", "above_valence_edge_in_hse06_ev": 2.21, "below_conduction_edge_in_hse06_ev": 2.42, "above_valence_edge_in_r2scan_ev": 1.2}, {"charges": "−1/−2", "above_valence_edge_in_hse06_ev": 1.24, "below_conduction_edge_in_hse06_ev": 3.39, "above_valence_edge_in_r2scan_ev": 0.53}, {"charges": "0/−2", "above_valence_edge_in_hse06_ev": 1.72, "below_conduction_edge_in_hse06_ev": 2.91, "above_valence_edge_in_r2scan_ev": 0.87}], "vertical_levels": [{"from_charge": "+1", "to_charge": "0", "above_valence_edge_in_hse06_ev": 2.66, "below_conduction_edge_in_hse06_ev": 1.97}, {"from_charge": "−1", "to_charge": "−2", "above_valence_edge_in_hse06_ev": 3.03, "below_conduction_edge_in_hse06_ev": 1.6}], "u_by_charge_in_hse06_ev": {"0": 1.21, "−1": -0.97}, "states_in_hse06": [{"charge": "+1", "unpaired_electrons": 1, "carriers": "on or beside the defect", "lowest_of_the_charges_tried_at_fermi_levels": "below 1.00 eV", "formation_energy_in_hse06_ev": -0.53, "formation_energy_in_r2scan_ev": 0.13, "correction_included_in_hse06_ev": 0.14, "bonds_of_the_added_O": "O at 1.30, Ti at 2.17, Sr at 2.49, Sr at 2.91 Å", "O_atoms_that_moved_over_1.2_angstrom_and_may_have_moved_the_defect": 2, "new_bonds_between_anions": ["O4–O106 at 1.30 Å"], "atoms_with_most_spin": [{"atom": "O4", "spin": 0.48, "from_the_added_atom_angstrom": 1.3, "bonds": "O at 1.30, Ti at 2.21, Sr at 2.73, Sr at 2.90 Å"}, {"atom": "O106", "spin": 0.46}], "unpaired_electrons_tried_in_either_method": [1, 3], "starts": {"HSE06": 1, "r²SCAN": 23}, "largest_force_ev_per_angstrom": 0.018, "relaxed_positions_of_atoms_that_moved_over_0.15_angstrom": {"O1": [2.74, 9.77, 2.85], "O3": [3.4, 5.11, 8.26], "O4": [1.97, 10.98, 0.62], "O6": [5.76, 1.51, 10.72], "O8": [6.92, 6.51, 3.17], "O12": [5.41, 3.57, 0.8], "O14": [5.93, 9.08, 12.73], "O15": [9.12, 7.0, 9.05], "O17": [7.89, 4.76, 1.36], "O19": [10.14, 7.36, 2.68], "O20": [0.08, 12.03, 5.2], "O22": [6.74, 8.56, 8.72], "O23": [-0.01, 2.28, 3.2], "O24": [2.73, 8.21, 0.54], "O25": [10.34, 5.64, 12.14], "O31": [10.11, 1.22, 11.61], "O32": [0.95, 5.24, 1.46], "O34": [10.1, 6.58, 5.38], "O37": [7.35, 9.25, 2.7], "O40": [6.22, 7.94, 5.57], "O43": [8.31, 3.11, 11.23], "O44": [5.73, 6.3, 0.81], "O45": [9.8, 4.9, 3.06], "O46": [8.75, 0.96, 4.16], "O47": [5.6, 5.34, 5.6], "O48": [4.51, 7.92, 2.81], "O51": [10.65, 9.82, 4.24], "O52": [8.32, 2.59, 8.71], "O56": [1.14, 3.31, 6.44], "O57": [1.27, 7.4, 3.71], "O58": [2.76, 3.41, 2.39], "O59": [9.74, 3.38, 6.05], "O61": [3.67, 7.03, 5.14], "O62": [9.01, 9.7, 10.12], "O63": [8.46, 7.46, 12.76], "Sr64": [7.83, 4.4, 4.97], "Sr65": [3.66, 2.16, 12.22], "Sr67": [8.7, 10.18, 0.79], "Sr68": [9.06, 2.71, 1.99], "Sr70": [2.87, 4.81, 5.7], "Sr71": [5.76, 6.53, 7.73], "Sr74": [6.54, 11.52, 3.16], "Sr75": [0.54, 8.98, 1.82], "Sr76": [10.61, 7.58, 10.81], "Sr78": [7.73, 5.55, 11.02], "Sr79": [2.78, 0.6, 4.61], "Sr81": [8.52, 8.43, 4.68], "Sr82": [3.28, 5.89, 1.17], "Ti85": [6.16, 4.96, 1.99], "Ti86": [11.01, 6.17, 3.94], "Ti87": [11.32, 2.95, 5.46], "Ti88": [0.07, 0.9, 0.01], "Ti89": [5.42, 6.71, 4.54], "Ti92": [6.86, 2.26, 11.92], "Ti93": [1.02, 3.69, 2.33], "Ti94": [6.58, 7.92, 1.77], "Ti95": [9.2, 6.09, 1.65], "Ti97": [10.45, 0.52, 4.0], "Ti103": [3.86, 9.1, 1.52], "O106": [3.57, -0.3, 12.56]}}, {"charge": "0", "unpaired_electrons": 0, "carriers": "on or beside the defect", "lowest_of_the_charges_tried_at_fermi_levels": "above 1.00 eV and below 1.72 eV", "formation_energy_in_hse06_ev": 0.47, "formation_energy_in_r2scan_ev": 0.33, "bonds_of_the_added_O": "O at 1.43, Ti at 2.03, Sr at 2.44, Sr at 2.61 Å", "O_atoms_that_moved_over_1.2_angstrom_and_may_have_moved_the_defect": 2, "new_bonds_between_anions": ["O4–O106 at 1.43 Å"], "other_minima": [{"uncorrected_energy_over_this_in_hse06_ev": 0.39, "unpaired_electrons": 0}, {"uncorrected_energy_over_this_in_hse06_ev": 1.2, "unpaired_electrons": 2, "carriers": "some trapped elsewhere in the film"}], "unpaired_electrons_tried_in_either_method": [0, 2], "starts": {"HSE06": 4, "r²SCAN": 31}, "largest_force_ev_per_angstrom": 0.027, "relaxed_positions_of_atoms_that_moved_over_0.15_angstrom": {"O1": [2.73, 9.77, 2.83], "O3": [3.39, 5.1, 8.29], "O4": [1.89, 11.09, 0.65], "O6": [5.77, 1.48, 10.69], "O8": [6.9, 6.5, 3.15], "O10": [4.28, 10.5, 9.41], "O12": [5.41, 3.54, 0.8], "O14": [5.89, 9.04, 12.65], "O15": [9.15, 6.98, 9.06], "O17": [7.87, 4.77, 1.36], "O19": [10.13, 7.4, 2.67], "O20": [0.18, 12.05, 5.16], "O22": [6.76, 8.53, 8.71], "O23": [-0.14, 2.33, 3.18], "O24": [2.66, 8.16, 0.57], "O25": [10.32, 5.65, 12.15], "O32": [0.92, 5.22, 1.47], "O34": [10.13, 6.61, 5.37], "O37": [7.3, 9.27, 2.67], "O40": [6.24, 7.95, 5.56], "O43": [8.34, 3.09, 11.26], "O44": [5.69, 6.28, 0.8], "O45": [9.76, 4.95, 3.06], "O46": [8.73, 0.81, 4.32], "O47": [5.61, 5.34, 5.59], "O48": [4.54, 7.98, 2.78], "O51": [10.72, 9.83, 4.25], "O53": [4.37, 1.42, 2.66], "O56": [1.09, 3.36, 6.47], "O57": [1.3, 7.39, 3.67], "O58": [2.72, 3.36, 2.41], "O59": [9.72, 3.35, 6.06], "O61": [3.68, 7.03, 5.11], "O62": [8.99, 9.7, 10.1], "O63": [8.42, 7.45, 12.76], "Sr64": [7.84, 4.39, 4.95], "Sr66": [10.28, 5.18, 7.64], "Sr67": [8.67, 10.16, 0.74], "Sr68": [9.16, 2.74, 1.77], "Sr70": [2.85, 4.84, 5.7], "Sr71": [5.76, 6.52, 7.73], "Sr74": [6.57, 11.56, 3.16], "Sr75": [0.54, 9.02, 1.81], "Sr76": [10.64, 7.58, 10.8], "Sr78": [7.74, 5.55, 11.03], "Sr79": [2.78, 0.59, 4.57], "Sr81": [8.53, 8.48, 4.65], "Sr82": [3.26, 5.88, 1.18], "Ti85": [6.15, 4.96, 1.98], "Ti86": [11.0, 6.18, 3.91], "Ti87": [11.3, 2.96, 5.46], "Ti88": [0.16, 0.8, 0.05], "Ti89": [5.44, 6.72, 4.53], "Ti92": [6.85, 2.25, 11.91], "Ti94": [6.48, 7.95, 1.77], "Ti95": [9.15, 6.14, 1.64], "Ti97": [10.43, 0.52, 4.02], "Ti102": [8.53, 8.62, 8.59], "Ti103": [3.78, 9.18, 1.42], "O106": [3.54, -0.43, 12.4]}}, {"charge": "−1", "unpaired_electrons": 1, "carriers": "on or beside the defect", "formation_energy_in_hse06_ev": 2.68, "formation_energy_in_r2scan_ev": 1.53, "correction_included_in_hse06_ev": 0.02, "bonds_of_the_added_O": "Ti at 1.91, Sr at 2.46, Sr at 2.60, Sr at 2.82 Å", "O_atoms_that_moved_over_1.2_angstrom_and_may_have_moved_the_defect": 2, "atoms_with_most_spin": [{"atom": "O106", "spin": 0.74}, {"atom": "O4", "spin": 0.19, "from_the_added_atom_angstrom": 2.2, "bonds": "Ti at 1.76, Sr at 2.54, Sr at 2.66, Sr at 2.70 Å"}], "unpaired_electrons_tried_in_either_method": [1], "starts": {"HSE06": 1, "r²SCAN": 25}, "largest_force_ev_per_angstrom": 0.037, "relaxed_positions_of_atoms_that_moved_over_0.15_angstrom": {"O1": [2.8, 9.77, 2.81], "O3": [3.41, 5.13, 8.32], "O4": [1.79, 11.05, 0.52], "O8": [6.93, 6.44, 3.21], "O10": [4.24, 10.54, 9.35], "O12": [5.42, 3.52, 0.82], "O14": [6.05, 8.9, 12.64], "O15": [9.14, 6.97, 9.09], "O17": [7.9, 4.76, 1.39], "O19": [10.2, 7.39, 2.65], "O20": [0.24, 12.07, 5.16], "O22": [6.74, 8.54, 8.72], "O23": [-0.17, 2.33, 3.18], "O24": [2.73, 8.19, 0.56], "O25": [10.36, 5.61, 12.13], "O29": [10.38, 0.34, 2.07], "O32": [0.96, 5.2, 1.46], "O34": [10.2, 6.63, 5.36], "O37": [7.36, 9.25, 2.71], "O40": [6.28, 7.95, 5.59], "O43": [8.33, 3.11, 11.26], "O44": [5.73, 6.24, 0.83], "O45": [9.82, 4.94, 3.07], "O46": [8.73, 0.7, 4.44], "O47": [5.62, 5.34, 5.61], "O48": [4.62, 7.99, 2.8], "O51": [10.81, 9.83, 4.26], "O53": [4.38, 1.4, 2.69], "O54": [9.09, 9.29, 7.05], "O56": [1.07, 3.41, 6.49], "O57": [1.38, 7.37, 3.62], "O58": [2.71, 3.3, 2.4], "O59": [9.73, 3.35, 6.06], "O61": [3.71, 7.04, 5.12], "O62": [8.96, 9.69, 10.12], "O63": [8.49, 7.4, 12.81], "Sr64": [7.86, 4.4, 4.94], "Sr66": [10.3, 5.17, 7.66], "Sr67": [8.64, 10.15, 0.71], "Sr68": [9.21, 2.72, 1.65], "Sr69": [6.27, 10.11, 10.53], "Sr70": [2.86, 4.85, 5.73], "Sr71": [5.77, 6.53, 7.75], "Sr72": [1.39, 1.76, 8.16], "Sr74": [6.6, 11.57, 3.16], "Sr75": [0.59, 9.05, 1.8], "Sr76": [10.66, 7.59, 10.81], "Sr78": [7.76, 5.55, 11.05], "Sr79": [2.78, 0.59, 4.56], "Sr80": [0.29, 8.67, 6.19], "Sr81": [8.59, 8.51, 4.67], "Sr82": [3.28, 5.88, 1.18], "Sr83": [2.51, 9.31, 10.41], "Ti85": [6.17, 4.93, 2.01], "Ti86": [11.06, 6.18, 3.9], "Ti87": [11.31, 2.98, 5.46], "Ti88": [0.22, 0.72, 0.1], "Ti89": [5.47, 6.72, 4.56], "Ti94": [6.54, 7.92, 1.82], "Ti95": [9.22, 6.11, 1.64], "Ti97": [10.43, 0.51, 4.03], "Ti102": [8.52, 8.62, 8.62], "Ti103": [3.87, 9.2, 1.4], "O106": [4.26, -0.51, 12.33]}}, {"charge": "−2", "unpaired_electrons": 0, "lowest_of_the_charges_tried_at_fermi_levels": "above 1.72 eV", "formation_energy_in_hse06_ev": 3.91, "formation_energy_in_r2scan_ev": 2.06, "correction_included_in_hse06_ev": 0.21, "bonds_of_the_added_O": "Ti at 1.75, Sr at 2.40, Sr at 2.44, Sr at 2.60 Å", "O_atoms_that_moved_over_1.2_angstrom_and_may_have_moved_the_defect": 1, "unpaired_electrons_tried_in_either_method": [0, 2], "starts": {"HSE06": 2, "r²SCAN": 13}, "largest_force_ev_per_angstrom": 0.033, "relaxed_positions_of_atoms_that_moved_over_0.15_angstrom": {"O1": [2.94, 9.72, 2.77], "O3": [3.44, 5.13, 8.3], "O4": [1.53, 11.23, 0.97], "O5": [11.23, 9.72, 11.9], "O8": [6.96, 6.37, 3.26], "O10": [4.22, 10.55, 9.27], "O11": [4.57, 4.97, 3.06], "O12": [5.39, 3.48, 0.85], "O14": [6.15, 8.81, 12.64], "O15": [9.17, 6.96, 9.14], "O16": [0.41, 9.32, 8.75], "O17": [7.91, 4.77, 1.39], "O19": [10.25, 7.38, 2.67], "O20": [0.25, 12.07, 5.2], "O21": [0.36, 2.63, 0.64], "O22": [6.77, 8.53, 8.77], "O23": [-0.22, 2.31, 3.24], "O24": [2.77, 8.18, 0.5], "O25": [10.39, 5.62, 12.15], "O29": [10.1, 0.41, 2.12], "O31": [9.97, 1.11, 11.49], "O32": [0.99, 5.19, 1.51], "O34": [10.27, 6.66, 5.37], "O36": [1.16, 6.56, 7.17], "O37": [7.37, 9.23, 2.77], "O40": [6.35, 7.94, 5.64], "O43": [8.3, 3.12, 11.28], "O44": [5.74, 6.21, 0.86], "O45": [9.83, 4.95, 3.1], "O46": [8.72, 0.53, 4.61], "O47": [5.63, 5.34, 5.64], "O48": [4.73, 7.92, 2.89], "O50": [1.12, 0.46, 10.42], "O51": [10.92, 9.85, 4.24], "O53": [4.44, 1.33, 2.63], "O54": [9.15, 9.27, 7.1], "O56": [1.09, 3.43, 6.53], "O57": [1.48, 7.33, 3.58], "O58": [2.66, 3.16, 2.4], "O59": [9.74, 3.36, 6.09], "O61": [3.76, 7.07, 5.19], "O62": [9.02, 9.66, 10.14], "O63": [8.51, 7.37, 12.88], "Sr64": [7.86, 4.4, 4.95], "Sr65": [3.6, 1.68, 12.35], "Sr66": [10.33, 5.18, 7.67], "Sr67": [8.57, 10.1, 0.7], "Sr68": [9.15, 2.74, 1.65], "Sr69": [6.23, 10.12, 10.58], "Sr70": [2.91, 4.84, 5.69], "Sr71": [5.78, 6.52, 7.78], "Sr72": [1.4, 1.76, 8.18], "Sr73": [8.63, 0.85, 7.03], "Sr74": [6.66, 11.55, 3.19], "Sr75": [0.67, 9.01, 1.81], "Sr76": [10.7, 7.61, 10.85], "Sr78": [7.77, 5.56, 11.08], "Sr79": [2.77, 0.57, 4.43], "Sr80": [0.37, 8.7, 6.22], "Sr81": [8.67, 8.56, 4.7], "Sr82": [3.29, 5.9, 1.19], "Sr83": [2.55, 9.32, 10.42], "Ti85": [6.18, 4.91, 2.03], "Ti86": [11.1, 6.16, 3.9], "Ti87": [11.32, 2.97, 5.51], "Ti88": [0.1, 0.72, 0.26], "Ti89": [5.52, 6.75, 4.6], "Ti92": [6.8, 2.25, 11.87], "Ti94": [6.51, 7.89, 1.92], "Ti95": [9.24, 6.13, 1.65], "Ti96": [2.97, 8.28, 4.04], "Ti97": [10.4, 0.51, 4.07], "Ti102": [8.55, 8.6, 8.67], "Ti103": [3.94, 9.3, 1.22], "Ti105": [10.88, 10.63, 10.07], "O106": [4.22, -0.62, 12.14]}}]}